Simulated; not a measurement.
{"formula": "RuO(SO4)", "space_group": "C2/c", "property": "orbital make-up of the electronic states", "method": {"name": "r²SCAN, with Löwdin's projections of the states", "program": "our DFT code", "known_error": "In our tests on 61 crystals, our DFT code and VASP agreed within 0.05 eV on a centre and 1 point on a share nine times in ten, but another choice of orbitals often changes a share by 10 to 60% of itself, and typically moves a centre by 0.1 eV, or by 0.3 for an early metal's d and 0.7 for a metal's p."}, "notes": ["Our DFT code projects the states on free atoms' orbitals, made orthogonal by Löwdin's method, and our own script averages over energy, so counts and shares are approximate.", "A shell's centre is the mean energy of the middle 80% of its filled states, over all its element's atoms, and its marks are the means around their 10% and 90% points. Its count includes its share of the bonds, so a formally empty shell has one too.", "What a shell has below the lowest energy that is counted, as in the 2s bands of N, O and F, is left out, so its count can be short.", "Energies are from the valence-band top, and states are counted down to −12 eV. A shell may have gaps between its marks, so its centre is a mean and needn't be a level. Weight in a distant band can pull a mark far out, and the centre too.", "The shares of the highest filled and the lowest empty state are means over any states that are degenerate with them. Those within 0.3 eV can differ, since a flatter band nearby can outweigh that state.", "The rest of the states lies in shells that aren't named, such as most elements' outer s, or in no orbital, as between the atoms. Most metals' empty p shells aren't projected on, so their neighbours' counts and shares take in part of that weight.", "The remaining notes are on the crystal's structure and ground state.", "r²SCAN can choose the wrong magnetic order, or give one to a crystal that really has none."], "caution": "The crystal's structure or ground state is in some doubt; see the notes after the results.", "structure": {"cell": {"a": 7.299, "b": 7.083, "c": 7.156, "beta": 119.5}, "sites": [["Ru", "4a", 0, 0, 0], ["S", "4e", 0, 0.3949, 0.25], ["O", "4e", 0, 0.9433, 0.25], ["O", "8f", 0.0139, 0.2803, 0.4292], ["O", "8f", 0.1807, 0.4734, 0.8326]], "relaxed_in": "r²SCAN", "starting_structure": "a calculated one from the Alexandria database"}, "values": {"filled_shells": {"Ru 4d": {"electrons_per_atom": 6.0, "centre_eV": -3.31, "lower_mark_eV": -8.0, "upper_mark_eV": -0.4}, "S 3p": {"electrons_per_atom": 1.2, "centre_eV": -8.17, "lower_mark_eV": -9.3, "upper_mark_eV": -4.4}, "O 2p": {"electrons_per_atom": 4.8, "centre_eV": -4.84, "lower_mark_eV": -9.0, "upper_mark_eV": -2.1}}, "shares_within_0.3_eV_of_the_valence_band_top_percent": {"Ru 4d": 56, "O 2p": 42, "the rest": 2}, "shares_within_0.3_eV_of_the_conduction_band_bottom_percent": {"Ru 4d": 62, "O 2p": 33, "S 3p": 1, "the rest": 4}, "shares_of_the_highest_filled_state_percent": {"Ru 4d": 52, "O 2p": 46, "the rest": 2}, "shares_of_the_lowest_empty_state_percent": {"Ru 4d": 69, "O 2p": 17, "S 3p": 2, "the rest": 12}}, "ground_state": {"method": "r²SCAN", "program": "our DFT code", "energy_above_hull_meV_per_atom": 9, "magnetic_order": "antiferromagnetic"}, "notes_on_the_results": {"notes": ["The remaining notes are on the crystal's structure and ground state.", "The crystal lies 9 meV per atom above another structure of this formula, one from our own calculations in space group C2/c too but with its atoms arranged differently.", "Without a U, the gap in r²SCAN of a compound with moments on an open d shell can be several times too narrow.", "The ground state leaves out spin–orbit coupling, which is strong on Ru, and can change or remove the moments, and with them the order and any gap."]}, "run_times": {"this_property": ["Our DFT code, r²SCAN single point with density of states (28 atoms, 100 k-points, 648-point k-mesh for the density of states, spin-polarised): 79 s on 16 vCPUs (AMD EPYC)."]}}